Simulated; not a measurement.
{"formula": "PbSe2", "space_group": "C2/m", "property": "surface energy and band edges", "of": {"face": "(1 1 0)", "termination": "Se, with Pb at 0.31 Å beneath it as cut"}, "method": {"name": "r²SCAN+rVV10 on a slab, with HSE06 for the band edges that are marked so", "program": "dft", "known_error": "In our tests on ten faces, ionisation energies were on average 0.4 eV off in HSE06 and 0.8 in r²SCAN, and up to 1.1 and 1.7 too low (MgO), and seven faces' affinities 0.3 and 0.4 eV off on average, and up to 0.9 and 1.2; the surface energy is untested."}, "notes": ["The band edges given are the crystal's own.", "Broken Se–Se bonds may be left dangling, and a face that rebonds can have a far lower energy and other band edges.", "The surface stress is rough: in our test on one face of a metal, it went from 0.8 to 1.9 N/m with the mesh and the thickness.", "The cut breaks 9.0 Pb–Se (2.99 to 3.11 Å) and 2.2 Se–Se (2.36 Å) bonds per nm², for the two new faces together.", "The slab is bare and stoichiometric. A learned potential (PET-OMat) chose its cut and starting positions, from which r²SCAN+rVV10 relaxed it, with its middle held. A reconstruction may have been missed.", "The remaining notes are on the crystal's structure and ground state.", "With spin–orbit coupling a gap in r²SCAN+rVV10 is usually too narrow, so it needn't be nearer the real one than the gap without."], "caution": "Some of these results are doubtful; see the notes after them.", "structure": {"cell": {"a": 10.171, "b": 4.447, "c": 8.493, "beta": 110.53}, "sites": [["Pb", "4i", 0.2, 0, 0.2301], ["Se", "4i", 0.1231, 0, 0.5349], ["Se", "4i", 0.4898, 0, 0.1355]], "relaxed_in": "r²SCAN+rVV10", "starting_structure": "a calculated one from the Alexandria database", "slab": {"atoms": 36, "thickness_A": 24.2, "surface_cell": {"a": 5.55, "b": 8.49, "gamma": 108.7}}}, "values": {"surface_energy_J_per_m2": 0.47, "ionisation_energy_eV": 5.26, "electron_affinity_eV": 4.63, "ionisation_energy_hse06_eV": 5.49, "electron_affinity_hse06_eV": 4.45, "work_function_eV": 5.23, "gap_at_face_eV": 0.0, "tensile_surface_stress_averaged_over_directions_N_per_m": 0.3, "outer_atoms_move_out_from_slab_middle_A": {"Se": -0.3}}, "ground_state": {"method": "r²SCAN+rVV10", "program": "dft", "energy_above_hull_meV_per_atom": 98, "magnetic_order": "none"}, "notes_on_the_results": {"notes": ["Relaxed in a learned potential, the crystal itself gains a little by distorting, which may have lowered this surface energy by up to 0.04 J/m².", "The face has states of its own at the Fermi level. Moments or a larger reconstruction could open a gap and lower the energy.", "HSE06 was run on a mesh that is coarse for a slab with no gap, so its band edges are less sure.", "The surface stress isn't converged with thickness: a thinner slab gives 0.6 N/m.", "The values leave out spin–orbit coupling, which takes the crystal's gap from 0.64 to 0.52 eV, and can move both band edges.", "Another cut of this face, which the learned potential puts about as low or lower, wasn't calculated to the end or failed a check.", "The remaining notes are on the crystal's structure and ground state.", "Another structure of this formula, one from the Materials Project in space group I4/mcm, lies 68 meV per atom below the crystal.", "Spin–orbit coupling narrows the gap in r²SCAN+rVV10 little, if at all. In our tests on such compounds of Pb, Bi or Po, that gap was typically 20 to 30% narrower than HSE06's, which may itself be too wide."]}, "run_times": {"this_property": ["The learned potential PET-OMat, first guess at the structure, which DFT may not use (6 atoms): 7 s on 4 vCPUs (Intel Xeon).", "The learned potential PET-OMat, screening and relaxations of candidate slabs, 4 runs (at most 128 atoms): from 51 s (1 face) to 5.8 min (15 faces) on 16 vCPUs (AMD EPYC), summing to 9.2 min.", "r²SCAN+rVV10 relaxation in a fixed cell, 8 runs (cell with vacuum): from 19 s (24 atoms, 15 k-points, 5 steps) to 1.9 min (36 atoms, 35 k-points, 9 steps) on 16 vCPUs (AMD EPYC), summing to 6.8 min.", "r²SCAN+rVV10 single point, 11 runs: from 7 s (12 atoms, 108 k-points) to 68 s (36 atoms, 70 k-points, cell with vacuum) on 16 vCPUs, summing to 5.0 min.", "r²SCAN+rVV10 single point, 3 runs: from 21 s (6 atoms, 180 k-points) to 37 s (24 atoms, 8 k-points, cell with vacuum) on 4 vCPUs (Intel Xeon), summing to 80 s.", "r²SCAN+rVV10 single point with band energies, 2 runs (cell with vacuum): 37 s (36 atoms, 21 k-points, bands at 21 k-points) and 57 s (42 atoms, 18 k-points, bands at 22 k-points) on 16 vCPUs (AMD EPYC).", "r²SCAN+rVV10 single point with band energies, 2 runs (6 atoms, bands at 1 k-point): 11 s (100 k-points) and 12 s (98 k-points) on 4 vCPUs (Intel Xeon).", "HSE06 single point with band energies (6 atoms, 100 k-points, bands at 6 k-points): 15 s on 16 vCPUs (AMD EPYC).", "HSE06 single point, 3 runs (cell with vacuum): from 60 s (30 atoms, 6 k-points) to 2.1 min (24 atoms, 12 k-points) on 16 vCPUs (AMD EPYC), summing to 4.1 min.", "Together these used 7.3 vCPU-hours.", "These runs were for 4 cuts of its faces together."]}}